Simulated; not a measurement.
{"formula": "Fe3GaN", "space_group": "R-3m", "property": "magnetocrystalline anisotropy and orbital moments", "method": {"name": "r²SCAN with spin–orbit coupling, in the projected form, by second variation, summed by tetrahedra, without the spins' canting", "program": "dft", "known_error": "On 20 ferromagnetic metals in our tests, given their measured structures and orders, it had the measured easy direction for 16 and the anisotropy constant within a factor of two for 10, but another order can reverse its sign. r²SCAN has no unique form for spins that can tilt. On 60 random magnets with small cells, in the DFT code but with smearing, older PAW data and coarser k-meshes, the spin–orbit part in its multicollinear form, which we trust less, differed from the projected form's by a median of 21%, and had the other sign for 6."}, "notes": ["The remaining notes are on the crystal's structure and ground state.", "r²SCAN can give a metal moments that are too large, or that the real one lacks, and can choose the wrong order.", "r²SCAN puts the magnetic metals Cr, Fe and Co too low in energy beside many of their compounds, so this crystal's energy above the hull may be too high."], "caution": "The crystal's structure or ground state is in some doubt; see the notes after the results.", "values": {"anisotropy_constant_MJ_per_m3": 1.06, "anisotropy_energy_meV_per_magnetic_atom": 0.12, "easy_axis": "c", "direction_is_clear_of_the_k_point_error": true, "orbital_moments_μB": {"spins along c": {"Fe": 0.056, "Ga": -0.004}, "spins along a": {"Fe": 0.048, "Ga": 0.001}}}, "structure": {"cell": {"a": 5.311, "c": 6.841}, "sites": [["Fe", "9d", 0.5, 0, 0.5], ["Ga", "3b", 0, 0, 0.5], ["N", "3a", 0, 0, 0]], "relaxed_in": "r²SCAN", "starting_structure": "a calculated one from the Materials Project"}, "ground_state": {"method": "r²SCAN", "program": "dft", "energy_above_hull_meV_per_atom": 175, "magnetic_order": "antiferromagnetic"}, "notes_on_the_results": {"notes": ["In the calculated order, spins are parallel out to 2.66 Å, and opposed in all of the Fe–Fe pairs at 2.75 Å and in all at 3.82 Å. The real crystal's pattern can be another.", "Spin–orbit coupling is added to the collinear state by second variation. In r²SCAN the spin moments within atomic spheres are Fe ±2.21, Ga ±0.03 μB.", "The easy axis is c. Spins at right angles to it, along a, cost 0.122 meV per magnetic atom more, so K = 1.06 MJ/m³, to within about 0.02 from the k-points and how they are summed.", "In meV per magnetic atom, the energy along a less that along c is made of +0.198 from spin–orbit coupling in second variation with smearing, +0.004 from removing the smearing and −0.080 from the dipolar fields between the atoms (without a sample's shape). Half the change in each element's spin–orbit energy is Fe +0.204, Ga −0.009, N +0.002. That splits what two elements cause together equally between them, and would add up to the first part if second order were exact.", "Orbital moments are means over a site's atoms, projected on orthogonalised (Löwdin) atomic orbitals, in second variation, and positive where parallel to the atom's spin.", "The dipolar part is summed over the spin density of the run without spin–orbit coupling. It leaves out each atom's field on itself, taking an atom to be all the points that lie nearest to it. With touching spheres as the atoms, it would be −0.078 meV per magnetic atom, in place of −0.080.", "In its projected form, r²SCAN sees the spin density only along the direction that is being tested, so a tilt of the spins away from that direction has no exchange field. Symmetry lets the spins cant when they lie along some of these directions. The projected form leaves out the energy of that canting, which can exceed the whole anisotropy, and reverse its sign.", "The finest k-mesh has 2,744 points. The directions' energies are summed on it by tetrahedra, which have no smearing but converge more slowly with the k-mesh. The density, the spin and orbital moments and the elements' shares have a Gaussian smearing of 0.1 eV. The PAW data and the cutoff, of 561 eV, are the defaults of the DFT code.", "The anisotropy is for 0 K, and includes the dipolar energy. We haven't tested the orbital moments against measurements. The anisotropy belongs to the distorted crystal, and can be quite different in space group Pm-3m, with which the relaxation began.", "The remaining notes are on the crystal's structure and ground state.", "The crystal's relaxation began in space group Pm-3m with 5 atoms in the primitive cell, and didn't keep that symmetry.", "Against the structure on which the magnetic orders were first compared, the lowest one's relaxation strains the crystal by up to 4.2%.", "The ground state's bands, in r²SCAN, touch or overlap only slightly, and that functional can close a real gap."]}, "run_times": {"this_property": ["r²SCAN single point (10 atoms, 7×7×7 k-mesh, spin-polarised): 27 s on 4 vCPUs (Intel Xeon).", "NumPy and SciPy, dipolar sum over the spin density: 6 s on 4 vCPUs (Intel Xeon).", "r²SCAN single point with force-theorem magnetic anisotropy, continued from the converged state (10 atoms, 7×7×7 k-mesh, 14×14×14 k-mesh for the non-self-consistent bands, spin-polarised): 6.2 min on 4 vCPUs (Intel Xeon).", "Together these used 27 vCPU-minutes."]}}